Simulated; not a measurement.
{"formula": "Ba(IO3)2", "space_group": "C2/c", "property": "infrared spectrum", "method": {"name": "r²SCAN, from the harmonic vibrations at Γ and the Born charges", "program": "dft", "known_error": "In our tests of r²SCAN on 200 measured infrared and Raman lines of 41 crystals, half of the frequencies were within 1.6% and nine in ten within 7%, soft ones worst, but no intensity was compared with a measurement."}, "notes": ["By symmetry, the optical modes are 13Ag + 14Bg, seen in Raman spectra alone; and 12Au + 12Bu, seen in infrared spectra alone.", "Only a few kinds of bond are examined in naming a mode's motion, so it may also stretch others.", "The lines are at their harmonic, transverse frequencies. Stability away from Γ wasn't calculated. Intensities are areas, averaged over directions and for a mole of the formula as it's written. A relative one has the largest as 100, and is null where symmetry forbids the line. Brackets give the direction of the field that is absorbed. Only the main shares of the kinetic energy are given.", "The values leave out spin–orbit coupling.", "The remaining notes are on the crystal's structure and ground state.", "The gap in r²SCAN is typically 20 to 30% too narrow, by our tests."], "caution": "Some of these results are doubtful; see the notes after them.", "structure": {"cell": {"a": 12.508, "b": 8.077, "c": 8.496, "beta": 128.44}, "sites": [["Ba", "4e", 0, 0.1386, 0.25], ["I", "8f", 0.1822, 0.4703, 0.6934], ["O", "8f", 0.0834, 0.3416, 0.0783], ["O", "8f", 0.1465, 0.055, 0.6506], ["O", "8f", 0.1842, 0.3991, 0.4926]], "relaxed_in": "r²SCAN", "starting_structure": "a calculated one from the Materials Project"}, "values": {"infrared_active_lines": 24, "strongest_line_cm-1": 727, "its_intensity_km_per_mol": 1155, "total_intensity_km_per_mol": 4238, "highest_polar_longitudinal_frequency_cm-1": 822, "lines": [{"frequency_cm-1": 47, "symmetry": "Bg", "relative_intensity": null, "raman_active": true, "kinetic_energy": "Ba 59%, I 28%"}, {"frequency_cm-1": 62, "symmetry": "Bu (⊥ b)", "relative_intensity": 6, "raman_active": false, "kinetic_energy": "I 57%, O 32%", "motion": "shifts IO₃ groups"}, {"frequency_cm-1": 66, "symmetry": "Ag", "relative_intensity": null, "raman_active": true, "kinetic_energy": "I 74%, O 26%", "motion": "shifts IO₃ groups"}, {"frequency_cm-1": 74, "symmetry": "Au (∥ b)", "relative_intensity": 0, "raman_active": false, "kinetic_energy": "I 49%, O 38%", "motion": "shifts IO₃ groups"}, {"frequency_cm-1": 75, "symmetry": "Ag", "relative_intensity": null, "raman_active": true, "kinetic_energy": "Ba 54%, I 36%"}, {"frequency_cm-1": 77, "symmetry": "Bg", "relative_intensity": null, "raman_active": true, "kinetic_energy": "I 50%, Ba 38%", "motion": "shifts IO₃ groups"}, {"frequency_cm-1": 78, "symmetry": "Au (∥ b)", "relative_intensity": 0, "raman_active": false, "kinetic_energy": "I 58%, Ba 23%, O 19%", "motion": "shifts IO₃ groups"}, {"frequency_cm-1": 94, "symmetry": "Bg", "relative_intensity": null, "raman_active": true, "kinetic_energy": "I 45%, O 29%, Ba 26%", "motion": "shifts IO₃ groups"}, {"frequency_cm-1": 99, "symmetry": "Ag", "relative_intensity": null, "raman_active": true, "kinetic_energy": "I 64%, Ba 21%", "motion": "shifts IO₃ groups"}, {"frequency_cm-1": 105, "symmetry": "Bu (⊥ b)", "relative_intensity": 15, "raman_active": false, "kinetic_energy": "Ba 68%, O 17%"}, {"frequency_cm-1": 114, "symmetry": "Bu (⊥ b)", "relative_intensity": 11, "raman_active": false, "kinetic_energy": "O 70%, Ba 16%", "motion": "turns IO₃ groups"}, {"frequency_cm-1": 120, "symmetry": "Ag", "relative_intensity": null, "raman_active": true, "kinetic_energy": "I 55%, Ba 23%, O 22%", "motion": "shifts IO₃ groups"}, {"frequency_cm-1": 126, "symmetry": "Bu (⊥ b)", "relative_intensity": 2, "raman_active": false, "kinetic_energy": "Ba 44%, I 37%, O 19%"}, {"frequency_cm-1": 128, "symmetry": "Au (∥ b)", "relative_intensity": 4, "raman_active": false, "kinetic_energy": "O 39%, I 33%, Ba 28%"}, {"frequency_cm-1": 133, "symmetry": "Bg", "relative_intensity": null, "raman_active": true, "kinetic_energy": "O 51%, I 26%, Ba 23%"}, {"frequency_cm-1": 139, "symmetry": "Bg", "relative_intensity": null, "raman_active": true, "kinetic_energy": "I 56%, Ba 27%, O 17%", "motion": "shifts IO₃ groups"}, {"frequency_cm-1": 144, "symmetry": "Bg", "relative_intensity": null, "raman_active": true, "kinetic_energy": "O 57%, Ba 23%, I 20%"}, {"frequency_cm-1": 145, "symmetry": "Au (∥ b)", "relative_intensity": 0, "raman_active": false, "kinetic_energy": "O 65%, I 28%", "motion": "turns IO₃ groups"}, {"frequency_cm-1": 152, "symmetry": "Au (∥ b)", "relative_intensity": 0, "raman_active": false, "kinetic_energy": "O 91%", "motion": "turns IO₃ groups"}, {"frequency_cm-1": 157, "symmetry": "Bu (⊥ b)", "relative_intensity": 2, "raman_active": false, "kinetic_energy": "O 92%", "motion": "turns IO₃ groups"}, {"frequency_cm-1": 159, "symmetry": "Ag", "relative_intensity": null, "raman_active": true, "kinetic_energy": "O 93%", "motion": "turns IO₃ groups"}, {"frequency_cm-1": 171, "symmetry": "Ag", "relative_intensity": null, "raman_active": true, "kinetic_energy": "O 97%", "motion": "turns IO₃ groups"}, {"frequency_cm-1": 179, "symmetry": "Bg", "relative_intensity": null, "raman_active": true, "kinetic_energy": "O 83%, I 16%", "motion": "turns IO₃ groups"}, {"frequency_cm-1": 209, "symmetry": "Bg", "relative_intensity": null, "raman_active": true, "kinetic_energy": "O 97%", "motion": "turns IO₃ groups"}, {"frequency_cm-1": 211, "symmetry": "Ag", "relative_intensity": null, "raman_active": true, "kinetic_energy": "O 96%", "motion": "turns IO₃ groups"}, {"frequency_cm-1": 213, "symmetry": "Bu (⊥ b)", "relative_intensity": 1, "raman_active": false, "kinetic_energy": "O 98%", "motion": "turns IO₃ groups"}, {"frequency_cm-1": 213, "symmetry": "Au (∥ b)", "relative_intensity": 8, "raman_active": false, "kinetic_energy": "O 87%", "motion": "turns IO₃ groups"}, {"frequency_cm-1": 313, "symmetry": "Au (∥ b)", "relative_intensity": 11, "raman_active": false, "kinetic_energy": "O 91%", "motion": "bends IO₃ groups"}, {"frequency_cm-1": 315, "symmetry": "Bu (⊥ b)", "relative_intensity": 16, "raman_active": false, "kinetic_energy": "O 89%", "motion": "bends IO₃ groups"}, {"frequency_cm-1": 330, "symmetry": "Ag", "relative_intensity": null, "raman_active": true, "kinetic_energy": "O 93%", "motion": "bends IO₃ groups"}, {"frequency_cm-1": 335, "symmetry": "Bg", "relative_intensity": null, "raman_active": true, "kinetic_energy": "O 93%", "motion": "bends IO₃ groups"}, {"frequency_cm-1": 343, "symmetry": "Ag", "relative_intensity": null, "raman_active": true, "kinetic_energy": "O 91%", "motion": "bends IO₃ groups"}, {"frequency_cm-1": 352, "symmetry": "Bu (⊥ b)", "relative_intensity": 2, "raman_active": false, "kinetic_energy": "O 94%", "motion": "bends IO₃ groups"}, {"frequency_cm-1": 356, "symmetry": "Bg", "relative_intensity": null, "raman_active": true, "kinetic_energy": "O 94%", "motion": "bends IO₃ groups"}, {"frequency_cm-1": 364, "symmetry": "Au (∥ b)", "relative_intensity": 5, "raman_active": false, "kinetic_energy": "O 92%", "motion": "bends IO₃ groups"}, {"frequency_cm-1": 373, "symmetry": "Bu (⊥ b)", "relative_intensity": 36, "raman_active": false, "kinetic_energy": "O 82%, I 17%", "motion": "bends IO₃ groups"}, {"frequency_cm-1": 377, "symmetry": "Ag", "relative_intensity": null, "raman_active": true, "kinetic_energy": "O 87%", "motion": "bends IO₃ groups"}, {"frequency_cm-1": 401, "symmetry": "Bg", "relative_intensity": null, "raman_active": true, "kinetic_energy": "O 88%", "motion": "bends IO₃ groups"}, {"frequency_cm-1": 403, "symmetry": "Au (∥ b)", "relative_intensity": 0, "raman_active": false, "kinetic_energy": "O 91%", "motion": "bends IO₃ groups"}, {"frequency_cm-1": 727, "symmetry": "Bu (⊥ b)", "relative_intensity": 100, "raman_active": false, "kinetic_energy": "O 89%", "motion": "stretches I–O antisymmetrically"}, {"frequency_cm-1": 741, "symmetry": "Ag", "relative_intensity": null, "raman_active": true, "kinetic_energy": "O 90%", "motion": "stretches I–O antisymmetrically"}, {"frequency_cm-1": 752, "symmetry": "Bu (⊥ b)", "relative_intensity": 97, "raman_active": false, "kinetic_energy": "O 87%", "motion": "stretches I–O antisymmetrically"}, {"frequency_cm-1": 757, "symmetry": "Ag", "relative_intensity": null, "raman_active": true, "kinetic_energy": "O 89%", "motion": "stretches I–O"}, {"frequency_cm-1": 757, "symmetry": "Au (∥ b)", "relative_intensity": 0, "raman_active": false, "kinetic_energy": "O 89%", "motion": "stretches I–O antisymmetrically"}, {"frequency_cm-1": 760, "symmetry": "Bg", "relative_intensity": null, "raman_active": true, "kinetic_energy": "O 88%", "motion": "stretches I–O"}, {"frequency_cm-1": 763, "symmetry": "Au (∥ b)", "relative_intensity": 45, "raman_active": false, "kinetic_energy": "O 87%", "motion": "stretches I–O antisymmetrically"}, {"frequency_cm-1": 783, "symmetry": "Bg", "relative_intensity": null, "raman_active": true, "kinetic_energy": "O 87%", "motion": "stretches I–O antisymmetrically"}, {"frequency_cm-1": 791, "symmetry": "Ag", "relative_intensity": null, "raman_active": true, "kinetic_energy": "O 91%", "motion": "stretches I–O"}, {"frequency_cm-1": 796, "symmetry": "Bu (⊥ b)", "relative_intensity": 1, "raman_active": false, "kinetic_energy": "O 91%", "motion": "stretches I–O"}, {"frequency_cm-1": 798, "symmetry": "Au (∥ b)", "relative_intensity": 1, "raman_active": false, "kinetic_energy": "O 92%", "motion": "stretches I–O symmetrically"}, {"frequency_cm-1": 805, "symmetry": "Bg", "relative_intensity": null, "raman_active": true, "kinetic_energy": "O 91%", "motion": "stretches I–O"}]}, "ground_state": {"method": "r²SCAN", "program": "dft", "energy_above_hull_meV_per_atom": 0, "magnetic_order": "none"}, "notes_on_the_results": {"notes": ["The second strongest line, at 752 cm⁻¹, is 97% as strong as the strongest, so a small error could make them change places.", "The Born charges, as means over directions and each element's atoms, are 2.88 for Ba, 3.37 for I and −1.60 for O. A line's dipole needn't follow from the mean Born charges, since their principal values run from 1.92 to 4.29 for I and from −2.99 to −0.80 for O."]}, "run_times": {"this_property": ["r²SCAN DFPT Γ-point phonons, permittivity and Born charges with their ground state (18 atoms, 3×3×3 k-mesh, further k-points of its own for the field's response): 47 s on 16 vCPUs (AMD EPYC)."]}}